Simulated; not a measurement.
{"formula": "Ni3PdPt3", "space_group": "R-3", "property": "magnetic ground state among collinear orders", "method": {"name": "r²SCAN", "program": "dft", "known_error": "On metals of V to Ni other than oxides and halides in our tests, it told rightly whether a magnet has a net moment or is an antiferromagnet in 82 of 96, made strong magnets' net moments 14% too large on average, and gave moments to 13 of 22 that have no magnetic order. Its competing phases and elements may have used any of our builds. Put on one zero, their energies agreed within 0.13 meV per atom in nine of ten, but about one magnetic run in fifty ended in another state."}, "notes": ["The moments are spins alone, and a site's is that within a sphere whose radius is about 0.4 of its atom's shortest bond.", "The values with spin–orbit coupling rest on a further run, with no atom moved and the spins started along c. All the others leave it out.", "Moments that are too large can reverse the polarisation's sign, as they do in iron.", "In our tests r²SCAN made most magnetic metals' net moments too large, a few by over half. A weak moment can be several times too large, and even a large one may not be real."], "caution": "Some of these results are doubtful; see the notes after them.", "structure": {"cell": {"a": 7.084, "c": 13.008}, "sites": [["Ni", "18f", 0.0427, 0.2301, 0.4199], ["Pd", "6c", 0, 0, 0.2568], ["Pt", "18f", 0.035, 0.2449, 0.9167]], "relaxed_in": "r²SCAN", "starting_structure": "a calculated one from the Alexandria database"}, "values": {"magnetic_order": "ferromagnetic", "kind_of_order_is_decided_in_this_method": true, "net_moment_μB_per_formula_unit": 4.11, "magnetisation_T": 0.51, "site_moments_μB": {"Ni": 1.01, "Pd": 0.28, "Pt": 0.35}, "spin_polarisation_at_fermi_level_percent": -63, "with_spin_orbit": {"sizes_of_spin_moments_μB": {"Ni": 0.97, "Pd": 0.25, "Pt": 0.31}, "net_spin_moment_μB_per_formula_unit": 3.85}, "without_it_on_the_same_k_points": {"sizes_of_spin_moments_μB": {"Ni": 1.0, "Pd": 0.26, "Pt": 0.34}, "net_spin_moment_μB_per_formula_unit": 4.0}, "list_of_orders": [{"order": "parallel spins", "energy_meV_per_magnetic_atom": 0}, {"order": "spins opposed in none of the Ni–Ni pairs at 2.57 Å and 1/3 at 2.78 Å", "energy_meV_per_magnetic_atom": 36}, {"order": "spins opposed in none of the Ni–Ni pairs at 2.57 Å and all at 2.78 Å", "energy_meV_per_magnetic_atom": 49}, {"order": "spins opposed in 1/3 of the Ni–Ni pairs at 2.57 Å and 2/3 at 2.78 Å", "energy_meV_per_magnetic_atom": 64}, {"order": "spins opposed in all of the Ni–Ni pairs at 2.57 Å and all at 2.78 Å", "energy_meV_per_magnetic_atom": 79}]}, "ground_state": {"method": "r²SCAN", "program": "dft", "energy_above_hull_meV_per_atom": 54}, "notes_on_the_results": {"notes": ["By their coarse meshes of k-points, the list's energies can be several meV off.", "The polarisation is averaged over about 0.1 eV, and is negative since it favours the minority spin.", "This is the lowest state found from 12 collinear starts. The list's distances and energies, per Ni, are from rougher runs with fewer k-points, on the structure relaxed from parallel spins. With the two compared states relaxed and with the full k-points, the best other state lies 32 meV per Ni higher. The list leaves out further states, from +73 up."]}}